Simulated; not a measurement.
{"formula": "CsKLiBr3", "space_group": "Cmcm", "property": "band gap", "method": {"name": "HSE06, without phonons or spin–orbit coupling, but for the values that name the coupling", "program": "dft"}, "notes": ["The change that spin–orbit coupling makes to the gap is from HSE06 made self-consistent with it."], "values": {"band_gap_eV": 5.64, "gap_type": "direct", "valence_top_at": "Γ", "conduction_bottom_at": "Γ", "least_direct_gap_eV": 5.64, "band_gap_with_spin_orbit_eV": 5.5, "least_direct_gap_with_spin_orbit_eV": 5.5}, "structure": {"cell": {"a": 4.554, "b": 15.127, "c": 12.204}, "sites": [["Cs", "4c", 0, 0.2634, 0.25], ["K", "4a", 0, 0, 0], ["Li", "4c", 0, 0.5448, 0.25], ["Br", "4c", 0, 0.9526, 0.25], ["Br", "8f", 0, 0.3636, 0.5802]], "relaxed_in": "r²SCAN+rVV10", "starting_structure": "a calculated one from the Alexandria database"}, "ground_state": {"method": "r²SCAN+rVV10", "program": "dft", "energy_above_hull_meV_per_atom": 28, "band_gap_eV": 5.03, "magnetic_order": "none"}, "notes_on_the_results": {"on_the_method": {"known_error": "In our tests on ten ionic halides to which it gave 4 to 6 eV, HSE06 was 1.1 to 2.6 eV narrower than the measured band gap."}}, "run_times": {"this_property": ["HSE06 single point with band energies (12 atoms, 12 k-points, bands at 3 k-points): 21 s on 16 vCPUs (Intel Xeon).", "r²SCAN+SOC single point with band energies (12 atoms, 20 k-points, with a search for the band edges over many further k-points): 5 s on 16 vCPUs (AMD EPYC).", "HSE06+SOC single point (12 atoms, 12 k-points): 17 s on 16 vCPUs (AMD EPYC).", "r²SCAN single point, 2 runs (12 atoms): 6 s (24 k-points) and 10 s (96 k-points) on 4 vCPUs (AMD EPYC).", "r²SCAN single point with band energies (12 atoms, 24 k-points, bands at 49 k-points): 5 s on 16 vCPUs (AMD EPYC).", "r²SCAN single point with band energies (12 atoms, 24 k-points, bands at 4 k-points): 5 s on 4 vCPUs (AMD EPYC).", "Together these used 14 vCPU-minutes."]}}